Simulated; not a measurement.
{"formula": "Ge", "space_group": "Fd-3m", "property": "point defect", "of": {"defect": "interstitial O"}, "method": {"name": "HSE06 supercell at one k-point, with the atoms relaxed from where r²SCAN left them after a search in PBEsol, and corrected for its size, with r²SCAN's changes of energy in a larger supercell of 128 atoms", "program": "VASP 6.6.1, with our DFT code for the band gap and the permittivities, and pydefect 0.10.1 for the correction", "known_error": "This sort of defect wasn't checked systematically, but donors' levels deeper than 0.1 eV were 0.3 eV from measured ones on average, and anion vacancies' 0.5 eV; those tests had no larger supercell and no relaxation in the hybrid. This method failed a later check on impurities in Ge, which was that check's only host with a gap under 1 eV. It missed 9 of 19 measured levels, and we allowed at most a fifth. With each missed one put at a band edge, it was off by 31% of the gap on average, and a guess of mid-gap by 24%. That leaves out 11 more, which it hadn't settled or hadn't been run for."}, "notes": ["Charges from 0 to −2 were calculated, in a supercell of 54 atoms whose images lie 12.0 Å apart. There, at one mean-value k-point, away from Γ, VASP relaxed nine defect structures with PBEsol, and then, with r²SCAN, the best at each charge that the defect held. A relaxation stops, often at its first step in the second functional, once it is predicted to gain under 4 meV more in the first or 8 meV in the second, and that gain is counted. One that runs out of steps may have up to 50 meV left. The size correction (after Kumagai and Oba) uses a static permittivity of 17.5. Across a direct gap of only 0.37 eV that permittivity may be too large, and so the correction too small.", "Only the nearest neighbours are listed, so longer bonds may be left out."], "caution": "The crystal's structure or ground state is in some doubt; see the notes after the results.", "values": {"host_band_gap_eV": 0.77, "stable_charges": [0], "further_charges_may_be_stable": true, "transition_levels": []}, "structure": {"origin_choice": 2, "cell": {"a": 5.673}, "sites": [["Ge", "8a", 0.125, 0.125, 0.125]], "relaxed_in": "r²SCAN", "starting_structure": "a measured one from the Crystallography Open Database"}, "ground_state": {"method": "r²SCAN", "program": "our DFT code", "energy_above_hull_meV_per_atom": 0, "magnetic_order": "none"}, "notes_on_the_results": {"notes": ["VASP then relaxed the perfect cell and two of the defect's structures in HSE06, on the same lattice. The perfect cell's atoms hardly moved. The valence-band top is the perfect cell's highest level, moved by r²SCAN's step from its k-point to the true top, and the gap of 0.8 eV is HSE06's by our DFT code.", "With r²SCAN, VASP also relaxed the states that are stable or nearly so in a larger supercell, of 128 atoms whose images lie 16.0 Å apart, and corrected them likewise. That changed their energies by +0.19 eV at 0. HSE06 wasn't run in that cell, and its energies at those charges are given the same changes.", "The defect is neutral at every Fermi level, with no level found in the gap. No positive state was found to be stable in the gap. No negative state was found to be stable in the gap.", "Counting from the valence-band top, the study from r²SCAN's energies, in the same gap, has no level in the gap.", "At a charge of 0, it has 2 Ge at 1.80 Å.", "The defect's own relaxation in HSE06 gained 0.02 eV at 0 and 0.02 eV at −2.", "No run was made at a positive charge, since the search stops where PBEsol shows no level of the defect's own for more holes, so such a state isn't ruled out.", "The remaining notes are on the crystal's structure and ground state.", "In r²SCAN, a gap as narrow as this crystal's is often half the real one, or less."]}, "run_times": {"this_property": ["Our DFT code, r²SCAN single point (2 atoms, 6×6×6 k-mesh): 4 s on 4 vCPUs (Intel Xeon).", "Our DFT code, HSE06 single point with band energies (2 atoms, 7×7×7 k-mesh, bands at 3 k-points): 10 s on 16 vCPUs (AMD EPYC).", "Our DFT code, r²SCAN single point with band energies (2 atoms, 7×7×7 k-mesh, bands at 4 k-points): 5 s on 4 vCPUs (Intel Xeon).", "Our DFT code, r²SCAN DFPT Γ-point phonons, permittivity and Born charges with their ground state (2 atoms, 9×9×9 k-mesh, 9×9×9 k-mesh for the density and further k-points of its own for the field's response): 20 s on 4 vCPUs (Intel Xeon).", "pydefect, finite-size charge corrections, 6 runs: 2 s each on 4 vCPUs, summing to 12 s.", "Its runs, timed or not, include those on the perfect crystal, and the semilocal search for the defect's structures."]}}